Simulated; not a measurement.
{"material": "amorphous Y₃₉Hf₃₁Zr₃₀ oxynitride with 29% N", "nominal_atomic_percent": {"Hf": 12.03, "N": 17.74, "O": 43.44, "Y": 15.14, "Zr": 11.64}, "how_its_cells_were_made": "The learned potential PET-MAD-S 1.6 cooled 6 melts of about 100 atoms (starting temperature 4400 to 4500 K) at 98 to 290 K/ps, with its pressure corrected to DFT's, to 45% of their starting temperature, and then to 300 K in a few ps. VASP, in r²SCAN+rVV10 without spin, then relaxed each glass's atoms and volume at 0 K. Springs kept the hot anions from pairing. So fast a quench leaves more disorder than a real glass has, and the composition may really crystallise or unmix.", "cell": "Number 4 of 6. One cell's values scatter about the glass's.", "atoms_in_the_cell": {"Hf": 12, "N": 17, "O": 43, "Y": 15, "Zr": 11}, "structure": {"method": "A learned potential's quench, last relaxed in r²SCAN+rVV10 by our DFT code.", "cubic_cell_side_angstrom": 10.984, "positions_angstrom": {"Hf": [[2.84, 10.01, 6.48], [10.1, 1.06, 4.33], [0.86, 7.46, 6.41], [4.76, 3.25, 2.43], [8.31, 9.09, 4.73], [2.44, 9.04, 0.83], [1.15, 2.4, 6.97], [7.6, 0.42, 2.37], [4.35, 0.73, 0.5], [10.56, 10.2, 6.84], [4.06, 3.5, 9.49], [4.73, 5.76, 0.7]], "N": [[4.84, 2.33, 4.36], [8.53, 0.91, 0.56], [1.19, 9.26, 7.83], [0.26, 6.51, 8.16], [2.47, 3.73, 7.98], [3.14, 2.02, 1.76], [3.59, 5.03, 2.2], [0.83, 0.02, 5.25], [1.65, 7.62, 2.25], [6.67, 10.22, 3.87], [8.44, 1.95, 3.47], [10.27, 8.46, 5.58], [5.24, 3.78, 0.22], [6.5, 8.82, 9.47], [5.27, 3.03, 7.99], [3.92, 5.73, 9.67], [7.12, 7.94, 5.93]], "O": [[5.87, 5.14, 5.72], [10.65, 3.65, 7.92], [8.31, 7.79, 3.16], [9.42, 9.26, 10.86], [4.83, 10.8, 6.93], [8.77, 4.94, 4.21], [6.52, 4.17, 2.86], [3.31, 5.92, 6.11], [9.61, 10.35, 3.06], [10.92, 0.91, 8.05], [1.75, 7.41, 10.41], [4.0, 10.18, 1.71], [2.23, 8.37, 5.19], [5.92, 0.83, 10.15], [0.75, 5.94, 5.09], [9.01, 10.98, 5.73], [3.89, 8.43, 7.42], [3.63, 10.59, 4.68], [7.06, 9.61, 1.17], [8.08, 3.35, 9.2], [0.68, 1.54, 10.76], [6.83, 1.47, 6.26], [1.45, 10.37, 2.15], [6.38, 6.71, 1.55], [5.79, 6.76, 8.03], [4.85, 7.29, 4.06], [8.38, 6.2, 8.67], [0.64, 4.55, 2.11], [0.89, 9.84, 10.58], [4.22, 7.86, 0.48], [2.16, 2.78, 5.3], [8.17, 3.91, 6.61], [7.82, 0.45, 8.49], [3.41, 10.14, 10.11], [10.42, 2.64, 5.61], [8.92, 4.23, 0.68], [5.92, 1.46, 1.74], [1.19, 4.55, 10.52], [3.17, 1.77, 10.09], [0.27, 1.91, 2.61], [2.48, 0.83, 7.52], [10.2, 6.73, 0.09], [9.36, 9.08, 8.27]], "Y": [[10.04, 4.87, 6.03], [7.1, 3.21, 4.82], [7.3, 2.81, 0.17], [9.79, 4.78, 9.68], [2.67, 6.32, 3.9], [8.29, 7.7, 0.98], [6.78, 4.75, 7.96], [3.94, 3.77, 6.14], [5.45, 8.77, 2.42], [0.64, 9.12, 3.74], [10.58, 0.05, 1.02], [9.61, 3.75, 2.62], [2.4, 1.15, 3.76], [8.97, 2.08, 7.56], [6.92, 6.13, 3.76]], "Zr": [[5.47, 0.45, 5.02], [4.63, 8.03, 9.35], [1.49, 2.9, 1.04], [1.75, 0.32, 9.36], [10.95, 8.27, 9.46], [2.0, 5.51, 8.85], [5.9, 1.04, 8.07], [4.98, 7.11, 6.14], [7.65, 7.93, 7.96], [0.97, 6.2, 0.97], [7.78, 10.43, 10.26]]}}, "density": {"method": "The volume that VASP's r²SCAN+rVV10 gave after the learned potential's quench.", "known_error": "It was 4% from the measured density (root mean square) in 45 oxide glasses and dense films.", "g_per_cm3": 6.77}, "thermal_conductivity": {"method": "Calculated by the harmonic theory of Allen and Feldman, in r²SCAN+rVV10 without spin, by our plane-wave PAW DFT code. That relaxed the cell's atoms again at its volume, to 0.003 eV/Å, and found its force constants by perturbation theory, at 500 eV and Γ. They were interpolated to 4×4×4 wavevectors, with the long-ranged forces of the Born charges. A mode's diffusivity sums its couplings to the others by the heat flux, and we gave that sum's delta function a Gaussian's standard deviation of 1.1 meV, which is four spacings of the lower half of the modes. The modes have Bose–Einstein statistics, and the structure is frozen at every temperature. Anharmonicity, the long free paths of sound waves, any electrons' heat and a film's interfaces are left out.", "known_error": "It usually reads low, and it failed its check on films. For about 55 bulk oxide glasses at room temperature, it gave a median 0.8 of the measured value, and 0.65 to 1.1 for eight in ten. About a quarter of those were measured as diffusivities, which we multiplied by our own heat capacities. For 19 oxide and nitride films the median was 0.8 too, but that range was 0.5 to 1.6, and it predicted the changes between one laboratory's films no better than assuming none. In–Zn and In–Ga–Zn oxides read 0.45 to 0.75, and no oxide of Hf or Zr could be checked. Other temperatures are nearly unchecked, and the cold values can be much lower still, as Si₃N₄'s was at 100 K.", "at_300_k_w_per_m_k": 0.884, "along_x_y_and_z_at_300_k_w_per_m_k": [0.875, 0.871, 0.907], "by_temperature_w_per_m_k": {"100 K": 0.46, "150 K": 0.627, "200 K": 0.746, "250 K": 0.828, "300 K": 0.884, "400 K": 0.953, "500 K": 0.99, "600 K": 1.01}}, "dielectric_response": {"method": "Perturbation theory in r²SCAN+rVV10 by our DFT code, on a shifted 2×2×2 mesh, with the ions' part from the harmonic modes at Γ. One soft mode can dominate that part in a cell.", "known_error": "These weren't themselves checked against measurements. In 356 oxide cells both constants were a median 2% above those of a method in VASP, whose static constant erred by about 25% against measured oxides. That one was 1.6 to 1.8 times too high for five of nine films with much La or Zr, and only 0.4 to 0.6 of the four highest measured constants, those of Nb₂O₅, SrTa₂O₆, LaLuO₃ and a bismuth borate.", "electronic_dielectric_constant": 5.16, "static_dielectric_constant": 23.5, "mean_born_charges_e": {"Hf": 4.71, "N": -3.27, "O": -2.63, "Y": 3.87, "Zr": 4.89}}, "notes_on_the_results": {"remarks": ["1 of the 6 melts showed Bragg peaks at first, and ended amorphous only when cooled again, faster."]}, "run_times": ["r²SCAN+rVV10 relaxation, perturbation theory with a field and Allen–Feldman sums in our DFT code (98 atoms): 649 s on 16 vCPUs (AMD EPYC)."]}